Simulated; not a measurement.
{"formula": "ZnP2", "space_group": "Pna2_1", "property": "Seebeck coefficient against doping and temperature", "of": {"carriers": "electrons"}, "method": {"name": "Boltzmann equation at a constant relaxation time, on r²SCAN's bands with spin–orbit coupling", "program": "The DFT code and BoltzTraP2 26.3.1", "known_error": "In our only tests with gaps over 1 eV in r²SCAN, on three oxides and TiCoSb, whose gaps reach 2.2 eV, it fell short of all 14 measured coefficients, typically by a third. Our checks add no k-points between the lines that a note describes, so a value can occasionally be off by several times what they show, above all where many bands cross near an edge, as in a supercell."}, "notes": ["Each mass is that of one parabolic band with as many electrons and the same conductivity or Seebeck coefficient.", "The values without an axis are for grains of all orientations side by side.", "While one sign of carrier conducts, the coefficient depends on how the relaxation time changes with energy, and not on its length. The second set of values has scattering in proportion to the density of states, which in doped crystals missed measurements by more, nearly always falling short, and sometimes had the wrong sign.", "The highest power factor is sought among the dopings of 10¹⁷ to 10²¹ per cm³ that give the coefficient the carriers' own sign, and leave the Fermi level within 0.5 eV of the gap.", "Doping only moves the Fermi level in the static crystal's bands, which is crude at 10²¹ per cm³. Phonon drag and polarons are left out, and whether the crystal can be so doped or so heated isn't calculated.", "The remaining notes are on the crystal's structure and ground state.", "The gap in r²SCAN is typically 20 to 30% too narrow, by our tests."], "values": {"net_doping_per_cm3": [1e+18, 1e+19, 1e+20, 1e+21], "seebeck_coefficient_microvolt_per_K": {"300 K": [-524, -328, -148, -45], "600 K": [-622, -425, -235, -81], "900 K": [-677, -480, -285, -111]}, "seebeck_coefficient_with_scattering_by_density_of_states_microvolt_per_K": {"300 K": [-469, -274, -100, -37], "600 K": [-565, -368, -181, -59], "900 K": [-624, -426, -234, -79]}, "seebeck_coefficient_by_axis_microvolt_per_K": {"a": {"300 K": [-531, -334, -154, -31], "600 K": [-617, -419, -226, -58], "900 K": [-660, -462, -265, -81]}, "b": {"300 K": [-527, -331, -150, -46], "600 K": [-624, -426, -235, -84], "900 K": [-680, -482, -287, -116]}, "c": {"300 K": [-518, -321, -142, -51], "600 K": [-625, -428, -240, -90], "900 K": [-685, -487, -294, -119]}}, "conductivity_over_relaxation_time_1e18_per_ohm_m_s": {"300 K": [0.05, 0.49, 4.5, 35], "600 K": [0.042, 0.42, 4.0, 34], "900 K": [0.038, 0.38, 3.7, 32]}, "conductivity_over_relaxation_time_by_axis_1e18_per_ohm_m_s": {"a": {"300 K": [0.036, 0.36, 3.4, 23], "600 K": [0.031, 0.31, 3.0, 21], "900 K": [0.026, 0.26, 2.5, 19]}, "b": {"300 K": [0.051, 0.51, 4.8, 37], "600 K": [0.044, 0.44, 4.2, 36], "900 K": [0.04, 0.4, 3.9, 35]}, "c": {"300 K": [0.062, 0.61, 5.4, 45], "600 K": [0.051, 0.51, 4.9, 45], "900 K": [0.047, 0.47, 4.7, 44]}}, "undoped_seebeck_coefficient_microvolt_per_K": {"900 K": -86}, "undoped_seebeck_coefficient_with_scattering_by_density_of_states_microvolt_per_K": {"900 K": -465}, "undoped_seebeck_coefficient_by_axis_microvolt_per_K": {"a": {"900 K": 226}, "b": {"900 K": -241}, "c": {"900 K": -208}}, "undoped_conductivity_over_relaxation_time_1e18_per_ohm_m_s": {"900 K": 0.00056}, "undoped_conductivity_over_relaxation_time_by_axis_1e18_per_ohm_m_s": {"a": {"900 K": 0.00051}, "b": {"900 K": 0.00053}, "c": {"900 K": 0.00064}}, "undoped_carriers_of_each_sign_per_cm3": {"900 K": 8300000000000000.0}, "fermi_level_above_the_conduction_band_bottom_eV": {"300 K": [-0.09, -0.03, 0.05, 0.23], "600 K": [-0.25, -0.13, 0.0, 0.22], "900 K": [-0.42, -0.24, -0.06, 0.21]}, "conductivity_mass_in_electron_masses": {"300 K": [0.57, 0.57, 0.62, 0.81], "600 K": [0.67, 0.67, 0.7, 0.83], "900 K": [0.74, 0.74, 0.76, 0.87]}, "seebeck_mass_in_electron_masses": {"300 K": [1.3, 1.3, 1.3, 1.5], "600 K": [1.4, 1.4, 1.4, 1.4], "900 K": [1.4, 1.4, 1.4, 1.4]}, "highest_power_factor_over_relaxation_time_1e10_W_per_m_K2_s": {"300 K": 9.9, "600 K": 28, "900 K": 44}, "doping_at_that_power_factor_per_cm3": {"300 K": 1e+20, "600 K": 4e+20, "900 K": 5e+20}, "seebeck_coefficient_at_that_power_factor_microvolt_per_K": {"300 K": -140, "600 K": -139, "900 K": -156}, "gap_of_these_bands_eV": 1.65}, "structure": {"cell": {"a": 9.228, "b": 5.108, "c": 5.005}, "sites": [["Zn", "4a", 0.1481, 0.0969, 0], ["P", "4a", 0.0034, 0.7414, 0.156], ["P", "4a", 0.132, 0.4306, 0.3354]], "relaxed_in": "r²SCAN", "starting_structure": "a calculated one from the Alexandria database"}, "ground_state": {"method": "r²SCAN", "program": "dft", "energy_above_hull_meV_per_atom": 0, "magnetic_order": "none"}, "notes_on_the_results": {"notes": ["The bands have a gap of 1.65 eV, against a gap of 1.66 eV without spin–orbit coupling.", "Within 0.3 eV of their bottom, the conduction bands have minima at a point near k = (0.5, 0.11, 0.07) (4 valleys). Here k is in the reciprocal axes of the conventional cell. Valleys with a barrier of under 15 meV between them count as one. Where two bands cross, the interpolation can make the crossing look like a valley.", "The sums count the calculated bands' states within 1.2 eV of the band edges, with BoltzTraP2's limit on the Fermi function's argument (fd._FD_XMAX) set to 60. For the second set, our script finds the mean squared velocity at each energy in bins of 0.005 meV, on up to eight randomly shifted k-meshes.", "BoltzTraP2 interpolated the bands from 1,205 k-points that symmetry leaves distinct, and misses further points near the edges by about 1 meV. The crystal's lattice planes lie up to 9.2 Å apart, so each k-point near a band edge was put on a line of 12 across the zone, at right angles to those planes. As a check, the sums were repeated with lines of half as many, and with a Fourier series that is smoother from one line to the next, each time with other random shifts. That changes the given tables of Seebeck coefficients and conductivities by 3% or less, with a coefficient's size taken as at least 86 μV/K and at most 500.", "The undoped values hang on the gap, and the coefficient above all on the assumption that electrons and holes have the same relaxation time. At 900 K they hold only for a perfect crystal, since a real one's defects can outnumber so few carriers. At 300 and 600 K so few carriers cross the gap that they aren't given."]}, "run_times": {"this_property": ["r²SCAN+SOC single point with band energies, 4 runs (12 atoms, 48 k-points): from 15 s (bands at 26 k-points) to 58 s (bands at 252 k-points) on 16 vCPUs (AMD EPYC), summing to 2.2 min.", "r²SCAN+SOC single point with band energies, 3 runs (12 atoms, 48 k-points, bands at 235 k-points): 65 s to 2.5 min each on 16 vCPUs (Intel Xeon), summing to 5.9 min.", "BoltzTraP2, band interpolation and Boltzmann transport, 3 runs (12 atoms, 22 bands): from 47 s to 79 s (both of those: 1,205 irreducible k-points) on 4 vCPUs (AMD EPYC), summing to 3.3 min.", "BoltzTraP2, band interpolation and search for valleys (12 atoms, 22 bands, 506 irreducible k-points): 19 s on 4 vCPUs (AMD EPYC).", "Together these used 2.4 vCPU-hours."]}}